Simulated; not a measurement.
{"step": "CHC* + O* → C2* + OH*", "face": "Ni(111)", "about": "Part of a network of reactions for the thermal atomic layer deposition of Ni on itself. The slab was cut from the crystal at rev-vdW-DF2's lattice (a = 3.497 Å), and is 6.1 Å thick, with its lowest 50% of atoms held. It's a magnet in rev-vdW-DF2, with up to 0.7 μB on an atom, and the learned potentials that proposed its structures take no spin. In rev-vdW-DF2's tests of this slab with Cl, CO and an adatom, a finer k-mesh than the energies' moved an energy of adsorption by up to 0.01 eV (0.8%), a wider cell (where the site was the same) by 0.007 eV (0.4%), and more held layers by 0.01 eV (0.6%), where the percentages are of those energies' mean size. r²SCAN+rVV10 makes the clean slab a stronger magnet than rev-vdW-DF2 does (0.81 μB an atom against 0.65), and can stand apart on it: counted from CH₄ and H₂, it puts a C atom 0.48 eV higher, against at most 0.13 on the pure metals without spin.", "method": "Plane-wave PAW DFT in our DFT code. rev-vdW-DF2 made the structures and vibrations, from starts that learned potentials proposed, and r²SCAN+rVV10, optB88-vdW and RPBE are single points on those structures. optB88-vdW is close kin to rev-vdW-DF2, so their agreement shows little, and RPBE has no dispersion, so it binds large fragments too weakly. A star marks what is adsorbed. Each fragment is alone in its cell on a clean face, where a film that grows is crowded and rough. Energies are electronic, with no zero-point energy unless they say so. The slab is Ni64, with its lowest 32 atoms held, in a cell of 0.85 nm² by 22.5 Å, with a dipole correction. Its k-mesh is 2×2 shifted for structures and 3×3 shifted for energies, which are extrapolated from a Gaussian smearing of 0.2 eV. Each energy had a search for lower electronic states. rev-vdW-DF2's also tested for a magnet, and the other methods have spin only where it found one. Wavenumbers are with the slab held still, so by the reduced mass the stretch of a bond to one of its atoms is too low, by up to about half where that atom is much the lighter. Reactants and products are each at their lowest found, and apart, from runs that aren't among those timed here. Atoms count as bonded within 1.22 times the sum of their covalent radii plus 0.1 Å, and hollows of different stacking aren't told apart.", "search": "The learned potential PET-MAD began 18 scans and 40 guesses with the bonds half made, and refined the lowest, which it also tried at 24 other places. Another learned potential climbed from 32 copies of the lowest tops. DFT tried 2 of the lowest paths, and a lower one may exist. Moves between sites and conformers are taken to be faster than the step. One calculator jumped between all these structures, which is the likely cause of any warning on its trajectory's energy.", "known_errors": ["Against 15 barriers of small molecules on Ru, Rh, Ir and NiAl, derived from measurements (three are those of functionals that match molecular beams, one of them RPBE), the mean absolute error was 0.41 eV (46% of the mean size) in rev-vdW-DF2, 0.50 (55%) in r²SCAN+rVV10, 0.35 (39%) in optB88-vdW and 0.16 (18%) in RPBE. On average rev-vdW-DF2 put the 7 from the gas 0.56 eV (77%) too low, the 5 splittings on the surface 0.29 eV (31%) too low and the 3 recombinations 0.28 eV (22%) too high. In rev-vdW-DF2, 29 differences between them of over 0.2 eV (0.87 on average) were 58% off, and 86% had the right sign. So rev-vdW-DF2 missed our pass mark (0.2 eV and 25%, with differences under 50% off and 85% right in sign). RPBE met it. Trends between faces are barely tested. No measured case had a halogen, a precursor or a large ligand, or was on Mo or a silicide.", "A random 162 steps were searched again on PET-MAD alone, about three times as hard and from another seed. In rev-vdW-DF2 its top was over 0.1 eV lower (about 14% of a typical barrier) in 24, and that much higher in 11. Only 10 of the lower ones were converged saddles that lead to the products, and those were at most 0.5 eV lower.", "As a test of the program alone, VASP made r²SCAN+rVV10 single points on the same structures for 1099 steps of smaller fragments without spin. Its barriers differed from our DFT code's by a mean 0.004 eV (0.6% of their mean size), and by at most 0.03."], "outcome": "The top is a saddle that was converged on DFT's forces, with a negative curvature along its mode. DFT relaxations from its two sides gave the structures before and after it. Those could stop at 0.05 eV/Å, so either may be a shelf and no true minimum.", "top_above_the_reactants_eV": {"rev-vdW-DF2": 1.6, "r²SCAN+rVV10": 1.41, "optB88-vdW": 1.62, "RPBE": 1.61, "range": "0.21 eV, 13% of their mean size (0.21 eV without RPBE)"}, "reaction_energy_eV": {"rev-vdW-DF2": 0.73, "r²SCAN+rVV10": 0.46, "optB88-vdW": 0.72, "RPBE": 0.75, "range": "0.29 eV, 44% of their mean size (0.27 eV without RPBE)", "signs": "agree"}, "rates": {"about": "By transition-state theory, at kT/h over the highest in free energy of the top and the two sides, with no tunnelling, diffusion or count of equivalent paths. Where two fragments meet, a constant is per site, and is to be multiplied by both coverages. The adsorbate's atoms vibrate harmonically on a rigid slab, with imaginary modes and those under 50 cm⁻¹ raised to that, which understates the entropy of what is loosely bound.", "°C": [200, 300, 400], "forward": {"rev-vdW-DF2_zero_point_change_to_the_top_eV": -0.15, "rev-vdW-DF2_prefactor_over_the_top_at_300_°C_per_s": "1.5e+13", "log10_rate_constant_per_s": {"rev-vdW-DF2": [-2.4, 0.4, 2.3], "r²SCAN+rVV10": [-0.4, 2.0, 3.8], "optB88-vdW": [-2.6, 0.2, 2.2], "RPBE": [-2.5, 0.3, 2.3], "range": [2.2, 1.8, 1.6], "range_without_RPBE": [2.2, 1.8, 1.6]}}, "backward": {"rev-vdW-DF2_zero_point_change_to_the_top_eV": -0.14, "rev-vdW-DF2_prefactor_over_the_top_at_300_°C_per_s": "8.0e+12", "log10_rate_constant_per_s": {"rev-vdW-DF2": [5.1, 6.5, 7.5], "r²SCAN+rVV10": [4.2, 5.8, 6.8], "optB88-vdW": [4.8, 6.2, 7.3], "RPBE": [5.2, 6.6, 7.6], "range": [1.0, 0.8, 0.8], "range_without_RPBE": [0.9, 0.7, 0.7]}}}, "in_rev-vdW-DF2": {"apart": {"CHC*": "C to 3 Ni (×2)", "O*": "O to 3 Ni", "C2*": "C to 3 Ni (×2)", "OH*": "O to 3 Ni"}, "along_the_path": {"before": {"eV_against_the_top_on_the_structures_mesh": -1.4, "parting_C2–H3_Å": 1.09, "forming_H3–O4_Å": 2.74, "bonded": "C to 3 Ni (×2); O to 3 Ni"}, "top": {"eV_against_the_top_on_the_structures_mesh": 0.0, "parting_C2–H3_Å": 1.45, "forming_H3–O4_Å": 1.21, "bonded": "C to 3 Ni (×2); O to 3 Ni"}, "after": {"eV_against_the_top_on_the_structures_mesh": -0.75, "parting_C2–H3_Å": 3.96, "forming_H3–O4_Å": 0.97, "bonded": "C to 3 Ni (×2); O to 3 Ni"}}, "at_the_top": {"bonds_to_the_slab_Å": {"C1–Ni(s)": [1.84, 1.95, 1.97], "C2–Ni(s)": [2.05, 2.08, 2.14], "O4–Ni(s)": [1.88, 1.92, 2.06]}, "own_bonds_Å": {"C1–C2": 1.33, "H3–O4": 1.21}, "bader_charge_e": -1.42, "bader_charges_e": {"C1": -0.45, "C2": -0.48, "H3": 0.49, "O4": -0.98}, "work_function_eV": {"clean": 5.33, "with_it": 5.56}, "d_band_centre_of_the_bonded_atoms_when_clean_eV": -1.46, "moment_of_the_cell_μB": {"clean": 41.45, "with_it": 41.04}, "largest_move_of_a_slab_atom_Å": 0.16, "wavenumbers_cm-1": "1504i 234 248 318 350 369 425 451 534 1033 1277 1491", "structure_Å": "C1 0.00 0.00 1.27; C2 0.10 -1.31 1.48; H3 0.79 -2.55 1.80; O4 1.38 -3.50 1.35; Ni(s) -1.33 -0.69 0.03; Ni(s) 1.34 -0.65 -0.02; Ni(s) 0.01 1.47 0.16; Ni(s) -0.07 -2.81 0.05; Ni(s) 1.23 -4.97 0.13; Ni(s) 2.57 -2.83 0.06"}}, "run_times": ["a search for a fragment's poses with the learned potential PET-MAD (67 atoms): 88 s on 16 vCPUs (Intel Xeon).", "a search for a step's saddles with the learned potential PET-MAD (68 atoms): 353 s on 16 vCPUs (Intel Xeon).", "rev-vdW-DF2 search for a saddle and its ends in our DFT code, with the learned potential PET-MAD choosing the steps (68 atoms): 903 s on 16 vCPUs (AMD EPYC).", "rev-vdW-DF2 relaxation of a slab in our DFT code (64 atoms): 78 s on 16 vCPUs (AMD EPYC).", "rev-vdW-DF2 single point on a slab in our DFT code, with a search for lower electronic states, 3 runs (64 to 68 atoms): 145 to 168 s each on 16 vCPUs (AMD EPYC, Intel Xeon).", "r²SCAN+rVV10 single point on a slab in our DFT code, with a search for lower electronic states, 2 runs (64 to 68 atoms): 421 to 550 s each on 16 vCPUs (AMD EPYC, Intel Xeon).", "optB88-vdW single point on a slab in our DFT code, with a search for lower electronic states, 2 runs (64 to 68 atoms): 158 to 191 s each on 16 vCPUs (AMD EPYC).", "RPBE single point on a slab in our DFT code, with a search for lower electronic states, 2 runs (64 to 68 atoms): 111 to 316 s each on 16 vCPUs (AMD EPYC, Intel Xeon).", "searches for saddles and their ends with a learned potential, and not DFT (68 atoms): 8 s on one shared H100.", "rev-vdW-DF2 force constants of an adsorbate by finite differences in our DFT code (68 atoms): 956 s on 16 vCPUs (Intel Xeon)."]}